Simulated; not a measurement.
{"material": "amorphous SiO₂/largely crystalline HfO₂ with an oxide layer of Pa", "family": "dipole layers between amorphous silica and largely crystalline hafnia", "design": {"dopant": "Pa", "codopant": null, "share": 50}, "added_cations_1e14_per_cm2": {"Pa": 7.26}, "method": "Learned potentials made this structure. NEP89 quenched the two films, and PET-MAD relaxed them, and then, with every mass set to 25 u, melted the middle of the stack at 5000 K, held it at 3200 K for 4.5 ps, cooled it to 1400 K in 9 ps and then to 100 K, and relaxed it. r²SCAN at 500 eV (PAW, Γ point, dipole correction) then relaxed it for up to 12 steps, towards 0.12 eV/Å. Atoms tagged 0 stayed where the potentials put them, and those tagged 2 moved as one body. The undoped stacks' and crystalline oxides' values were calculated beforehand in the DFT code, with the same PAW files. A threshold shift is the vacuum step of a blank, which is the same stack with a layer of HfO₂, less this stack's.", "check_against_measurements": "This method missed its check: for six elements, differences between mean shifts were 0.32 V off, where 0.25 was allowed and predicting no change gives 0.44. That supports a large change's direction, and not its size. The other quantities are unchecked. No measured shift was compared for Pa.", "limits": "There is no silicon channel, gate metal or fixed charge, and the layer was put at the interface by hand. The potentials have no explicit long-range electrostatics. PET-MAD's energies favour large dipoles more than r²SCAN's do, so it probably exaggerates differences between layers. The slab's free faces can set its gap. The melt's height is fixed by an assumed volume for each oxide, which the added thickness mostly repeats.", "note": "This is one small glass. Its step scatters from glass to glass by 0.6 to 1.2 V, depending on the layer, so only the mean of many is a prediction. A state's shares are as the DFT code divides it among the atoms, and another division would give other shares.", "zero_of_the_shifts": "The blank only adds HfO₂ to HfO₂, which should shift nothing, yet its vacuum step lies 0.26 ± 0.05 V from that of the stack with no layer, for an unknown cause. So the zero of these shifts is unsure by about that much, and those from the blank were mostly more negative than the measured ones.", "threshold_shift_of_all_cells_V": {"mean": -0.263, "standard_error": 0.056, "cells": 127, "mean_from_the_stack_with_no_layer": 0.001}, "r2SCAN": {"vacuum_step_hafnia_less_silica_eV": -1.222, "slab_gap_eV": 3.077, "highest_filled_state_shares": {"Si": 0.0, "O": 0.92, "Hf": 0.05, "Pa": 0.03}, "lowest_empty_state_shares": {"Si": 0.0, "O": 0.12, "Hf": 0.01, "Pa": 0.87}, "threshold_shift_V": -0.753, "largest_force_left_eV_per_angstrom": 0.076, "dopants": {"Pa": {"effective_coordination_number": 5.66, "oxygen_bond_angstrom": 2.186, "share_of_its_oxygens_on_Si": 0.18, "share_of_its_oxygens_on_Hf": 0.65}}, "Si_O_Si_bridges": 43, "oxygens_on_one_Si": 10, "O_O_bonds": 0}, "structure_from_the_learned_potentials": {"cell_angstrom": [10.5, 10.5, 30.0], "elements": "Si Si O O O Si O Si Si O O Si O O Si O O O O O O Si O O Si Si Si Si O O O Si O O O O Si O Si O O O O O Si O O O Si O O Si O Si O O Si O O O Si O Si O O O O O Si O Si O O O O Hf O Hf O Hf O O Hf O Hf Hf O O Hf O O O Hf O Hf O Hf O O O Hf O Hf O Hf Hf O Hf O O O O O O O O O O O O Hf O O O O Hf Hf O O Hf O O O Hf Hf Hf O Hf O O Hf O O O Pa O Pa O O O Pa O O Pa O Pa Pa O O Pa O O O O O Pa O O O O O O", "tags": "0110110001000111101101101011110110011101111111001001001110100000110001002121111122221222211212122111112211122121112121212212121212222122211122111111111111111111111111111111", "positions_angstrom": [[5.265, 9.789, 6.279], [7.617, 5.727, 9.37], [7.666, 4.296, 12.426], [4.364, 3.748, 6.684], [8.858, 5.444, 10.392], [2.672, 8.01, 11.008], [2.082, 4.79, 7.335], [4.171, 7.804, 8.293], [0.012, 1.104, 7.006], [3.044, 9.273, 11.926], [4.382, 6.175, 8.012], [0.307, 8.926, 6.015], [2.952, 1.602, 7.489], [9.98, 10.242, 11.638], [10.207, 8.726, 11.041], [4.806, 3.841, 10.691], [5.356, 5.437, 12.684], [5.263, 8.869, 7.657], [9.643, 3.079, 11.064], [0.169, 3.167, 14.379], [6.665, 4.502, 8.805], [2.912, 8.81, 15.833], [1.781, 2.923, 9.238], [0.81, 10.486, 6.118], [9.083, 0.176, 12.962], [8.231, 9.89, 6.252], [8.601, 7.936, 13.348], [6.843, 5.738, 12.127], [1.174, 8.344, 10.474], [9.923, 0.162, 14.333], [0.596, 0.721, 8.504], [4.572, 4.063, 12.283], [1.183, 5.752, 13.832], [3.448, 6.298, 5.643], [4.139, 8.991, 5.353], [5.17, 0.119, 11.462], [3.549, 0.192, 11.305], [7.116, 2.553, 10.549], [2.056, 1.378, 8.822], [3.493, 7.226, 18.739], [9.217, 8.382, 9.817], [2.314, 9.35, 17.268], [6.662, 6.311, 10.584], [3.009, 4.213, 12.618], [10.143, 4.476, 10.415], [3.235, 1.227, 12.509], [1.498, 8.148, 5.224], [10.365, 4.466, 8.811], [8.176, 2.884, 11.723], [6.758, 9.815, 5.593], [2.825, 8.132, 7.434], [5.977, 3.327, 9.707], [8.307, 6.558, 8.104], [2.994, 7.885, 5.827], [3.811, 7.99, 9.841], [2.874, 0.508, 9.887], [1.91, 5.396, 12.448], [8.932, 0.849, 6.643], [9.819, 7.748, 12.276], [9.318, 9.075, 5.325], [3.603, 5.219, 6.904], [0.397, 2.699, 6.896], [4.455, 2.186, 7.291], [5.073, 0.924, 6.454], [2.723, 6.678, 11.873], [0.857, 5.036, 11.271], [5.297, 2.321, 8.69], [10.45, 8.149, 7.433], [1.056, 3.74, 8.004], [9.989, 8.07, 17.17], [9.045, 8.014, 8.262], [8.076, 9.159, 7.685], [2.087, 5.826, 24.717], [0.094, 7.73, 19.721], [9.082, 5.826, 24.713], [3.991, 0.727, 20.693], [9.075, 2.09, 21.059], [3.91, 6.047, 20.584], [2.15, 3.29, 17.07], [7.223, 0.881, 20.661], [9.076, 3.016, 24.773], [2.081, 0.575, 24.723], [0.333, 1.867, 24.351], [0.337, 0.614, 22.767], [0.037, 9.81, 16.029], [9.089, 9.705, 23.253], [9.087, 0.577, 24.724], [0.333, 3.34, 22.964], [3.834, 7.116, 24.349], [5.795, 6.26, 17.751], [9.045, 4.967, 21.117], [5.584, 8.266, 24.776], [7.161, 5.922, 20.56], [5.58, 0.575, 24.709], [1.997, 8.712, 19.398], [7.342, 0.608, 22.766], [2.085, 4.453, 23.245], [1.842, 6.118, 16.738], [7.245, 5.314, 15.516], [5.613, 2.527, 17.062], [9.062, 3.444, 19.575], [5.53, 1.926, 20.607], [9.08, 4.451, 23.247], [7.32, 5.862, 22.767], [9.182, 9.066, 18.863], [7.16, 1.004, 17.263], [5.668, 9.995, 21.198], [5.577, 4.456, 23.249], [2.087, 3.018, 24.773], [2.236, 7.216, 20.869], [2.084, 8.268, 24.775], [0.104, 2.248, 18.879], [1.962, 9.927, 21.091], [2.013, 1.966, 20.889], [7.339, 8.586, 22.964], [6.478, 1.001, 15.005], [5.58, 5.824, 24.727], [9.11, 9.965, 20.935], [3.822, 0.606, 22.761], [7.988, 9.449, 13.153], [5.585, 9.697, 23.246], [5.577, 3.016, 24.773], [7.737, 4.85, 18.877], [3.835, 8.582, 22.956], [5.571, 7.26, 20.369], [3.829, 1.866, 24.343], [0.497, 6.088, 20.716], [3.831, 3.33, 22.948], [3.366, 1.573, 18.812], [7.334, 7.115, 24.351], [0.337, 8.586, 22.954], [0.339, 5.863, 22.762], [7.327, 3.336, 22.954], [0.27, 0.806, 20.653], [0.337, 7.12, 24.345], [2.086, 9.704, 23.247], [3.839, 5.859, 22.765], [0.444, 6.599, 15.426], [8.983, 0.01, 17.119], [0.27, 4.763, 19.206], [7.33, 1.869, 24.345], [9.089, 8.266, 24.776], [5.416, 2.902, 13.076], [0.468, 10.125, 19.004], [5.563, 8.581, 18.502], [8.198, 2.608, 16.204], [6.268, 3.465, 15.293], [3.905, 9.605, 19.435], [2.099, 4.728, 21.126], [3.743, 4.655, 19.077], [10.476, 2.876, 16.169], [9.827, 5.171, 16.406], [4.069, 7.721, 16.027], [3.831, 5.774, 17.047], [8.286, 1.592, 12.714], [3.501, 1.295, 16.753], [5.029, 0.714, 13.572], [9.236, 7.673, 14.806], [7.983, 7.411, 19.312], [2.036, 3.353, 19.261], [4.583, 4.653, 15.419], [1.13, 0.986, 16.271], [5.341, 10.412, 17.278], [7.105, 8.284, 16.984], [5.582, 4.821, 21.127], [8.005, 6.385, 17.124], [3.987, 2.101, 15.003], [7.262, 10.071, 19.01], [1.48, 8.421, 15.102], [7.437, 6.888, 13.051], [3.589, 10.08, 15.071], [7.712, 2.045, 18.905]]}, "structure_after_r2SCAN": {"cell_angstrom": [10.5, 10.5, 30.0], "elements": "Si Si O O O Si O Si Si O O Si O O Si O O O O O O Si O O Si Si Si Si O O O Si O O O O Si O Si O O O O O Si O O O Si O O Si O Si O O Si O O O Si O Si O O O O O Si O Si O O O O Hf O Hf O Hf O O Hf O Hf Hf O O Hf O O O Hf O Hf O Hf O O O Hf O Hf O Hf Hf O Hf O O O O O O O O O O O O Hf O O O O Hf Hf O O Hf O O O Hf Hf Hf O Hf O O Hf O O O Pa O Pa O O O Pa O O Pa O Pa Pa O O Pa O O O O O Pa O O O O O O", "tags": "0110110001000111101101101011110110011101111111001001001110100000110001002121111122221222211212122111112211122121112121212212121212222122211122111111111111111111111111111111", "positions_angstrom": [[5.265, 9.789, 6.279], [7.606, 5.736, 9.351], [7.634, 4.365, 12.421], [4.364, 3.748, 6.684], [8.837, 5.473, 10.385], [2.69, 8.135, 11.004], [2.082, 4.79, 7.335], [4.171, 7.804, 8.293], [0.012, 1.104, 7.006], [3.103, 9.371, 11.939], [4.382, 6.175, 8.012], [0.307, 8.926, 6.015], [2.952, 1.602, 7.489], [9.942, 10.316, 11.59], [10.214, 8.797, 11.033], [4.787, 3.946, 10.648], [5.368, 5.567, 12.675], [5.263, 8.869, 7.657], [9.631, 3.135, 11.078], [-0.132, 3.47, 14.406], [6.665, 4.502, 8.805], [2.743, 9.282, 15.789], [1.782, 2.926, 9.232], [0.81, 10.486, 6.118], [9.074, 0.258, 12.927], [8.231, 9.89, 6.252], [8.642, 8.01, 13.363], [6.868, 5.823, 12.082], [1.197, 8.481, 10.473], [9.934, 0.315, 14.279], [0.596, 0.721, 8.504], [4.533, 4.227, 12.221], [1.215, 5.923, 13.868], [3.448, 6.298, 5.643], [4.139, 8.991, 5.353], [5.157, 0.374, 11.607], [3.547, 0.335, 11.381], [7.092, 2.606, 10.565], [2.056, 1.378, 8.822], [3.561, 8.146, 18.787], [9.234, 8.368, 9.823], [2.097, 9.82, 17.207], [6.651, 6.367, 10.543], [2.984, 4.362, 12.585], [10.136, 4.522, 10.417], [3.132, 1.364, 12.563], [1.498, 8.148, 5.224], [10.365, 4.466, 8.811], [8.159, 2.947, 11.729], [6.758, 9.815, 5.593], [2.825, 8.132, 7.434], [5.959, 3.347, 9.7], [8.307, 6.558, 8.104], [2.994, 7.885, 5.827], [3.817, 8.039, 9.833], [2.894, 0.58, 9.928], [1.874, 5.537, 12.452], [8.932, 0.849, 6.643], [9.884, 7.845, 12.319], [9.318, 9.075, 5.325], [3.603, 5.219, 6.904], [0.397, 2.699, 6.896], [4.455, 2.186, 7.291], [5.073, 0.924, 6.454], [2.7, 6.798, 11.867], [0.808, 5.144, 11.298], [5.297, 2.321, 8.69], [10.45, 8.149, 7.433], [1.056, 3.74, 8.004], [9.818, 8.709, 17.259], [9.045, 8.014, 8.262], [8.076, 9.159, 7.685], [1.98, 6.706, 24.673], [-0.036, 8.565, 19.769], [8.976, 6.706, 24.67], [3.846, 1.692, 20.632], [8.983, 2.976, 21.009], [3.806, 6.863, 20.569], [1.97, 3.731, 17.02], [7.165, 1.808, 20.602], [8.969, 3.897, 24.729], [1.975, 1.456, 24.679], [0.227, 2.748, 24.307], [0.231, 1.494, 22.724], [0.039, 10.302, 16.083], [8.983, 10.585, 23.21], [8.981, 1.457, 24.681], [0.226, 4.22, 22.921], [3.728, 7.996, 24.306], [5.801, 7.298, 18.031], [8.942, 5.814, 21.09], [5.478, 9.146, 24.733], [7.069, 6.765, 20.563], [5.474, 1.456, 24.666], [1.907, 9.515, 19.419], [7.236, 1.489, 22.723], [1.979, 5.334, 23.202], [1.981, 6.609, 16.822], [6.795, 5.991, 15.857], [5.5, 3.082, 17.011], [8.955, 4.292, 19.495], [5.469, 2.8, 20.672], [8.974, 5.331, 23.204], [7.214, 6.742, 22.723], [9.067, 9.867, 18.896], [7.054, 1.613, 17.159], [5.543, 10.81, 21.008], [5.471, 5.336, 23.206], [1.98, 3.898, 24.73], [2.129, 8.041, 20.841], [1.978, 9.148, 24.731], [-0.018, 3.073, 18.787], [1.838, 10.781, 21.085], [1.899, 2.827, 20.747], [7.233, 9.466, 22.921], [6.407, 1.417, 15.056], [5.473, 6.704, 24.684], [9.018, 10.841, 20.907], [3.716, 1.487, 22.718], [8.016, 9.51, 13.168], [5.479, 10.578, 23.202], [5.471, 3.896, 24.73], [7.716, 5.768, 18.849], [3.729, 9.463, 22.913], [5.444, 8.131, 20.64], [3.723, 2.747, 24.299], [0.384, 6.9, 20.694], [3.725, 4.21, 22.905], [3.448, 2.67, 18.8], [7.227, 7.996, 24.307], [0.231, 9.466, 22.911], [0.233, 6.744, 22.718], [7.221, 4.216, 22.911], [0.184, 1.65, 20.602], [0.231, 8.0, 24.301], [1.98, 10.584, 23.204], [3.732, 6.74, 22.722], [0.533, 6.816, 15.452], [9.017, 0.831, 17.022], [0.171, 5.592, 19.19], [7.224, 2.75, 24.302], [8.983, 9.146, 24.733], [5.348, 3.105, 13.075], [0.384, 10.923, 18.967], [5.512, 9.467, 18.916], [7.934, 3.241, 16.055], [6.066, 4.028, 15.238], [3.63, 10.661, 19.289], [2.028, 5.556, 21.038], [3.677, 5.529, 18.983], [10.237, 3.252, 16.216], [9.806, 5.578, 16.46], [3.961, 8.242, 15.814], [4.055, 6.537, 17.051], [8.246, 1.645, 12.689], [3.367, 1.834, 16.848], [4.918, 1.023, 13.7], [9.184, 7.736, 14.864], [7.788, 8.373, 19.507], [1.924, 4.241, 19.103], [4.35, 5.098, 15.5], [1.11, 1.491, 16.208], [5.224, 11.02, 17.35], [7.215, 9.14, 17.082], [5.476, 5.648, 21.075], [7.925, 7.248, 17.08], [3.976, 2.527, 15.066], [7.221, 10.954, 18.995], [1.341, 8.775, 15.093], [7.502, 6.939, 13.021], [3.404, 10.603, 15.13], [7.653, 2.88, 18.798]]}, "run_times": ["melt and quench of 2 cells with the learned potential PET-MAD, 64 runs (172 atoms): 2,159 to 5,336 s each on 4 vCPUs (AMD EPYC, Intel Xeon).", "r²SCAN relaxation, 128 runs (172 atoms): 265 to 5,356 s each on 16 vCPUs (AMD EPYC, Intel Xeon).", "HSE06 single point, 4 runs (172 atoms): 489 to 1,378 s each on 16 vCPUs (AMD EPYC, Intel Xeon)."]}